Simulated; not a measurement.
{"formula": "VOF3", "space_group": "P2_1/c", "property": "point defect", "of": {"defect": "O on F's site", "site": ["F", "4e", 0.1537, 0.6365, 0.0458]}, "method": {"name": "DD-RSH-CAM supercell at one k-point, with the atoms held where r²SCAN+rVV10 left them after a search in PBEsol, and corrected for its size", "program": "VASP 6.6.1, with our DFT code for the band gap and the permittivities, and pydefect 0.10.1 for the correction", "known_error": "This sort of defect wasn't checked systematically, but donors' levels deeper than 0.1 eV were 0.4 eV from measured ones on average, and anion vacancies' 0.2 eV."}, "notes": ["Charges from +3 to −1 were calculated, in a supercell of 80 atoms whose images lie 10.7 Å apart. There, at one mean-value k-point, away from Γ, VASP relaxed 18 defect structures with PBEsol, and then, with r²SCAN+rVV10, the best at each charge that the defect held. A relaxation stops, often at its first step in the second functional, once it is predicted to gain under 4 meV more in the first or 8 meV in the second, and that gain is counted. One that runs out of steps may have up to 50 meV left. The size correction (after Kumagai and Oba) uses a static permittivity of 3.7 to 6.4 by axis. Of three sites it is on the one that is lowest at a charge of −1, by 0.27 and 0.58 eV in PBEsol. Its other charges were started only there, and on another site its levels may differ.", "Only the nearest neighbours are listed, so longer bonds may be left out.", "The remaining notes are on the crystal's structure and ground state.", "In our tests on thirteen oxides of pentavalent V, the gap in r²SCAN was from 13% narrower than the measured one to 30% wider, and more often wider."], "caution": "Some of these results are doubtful; see the notes after them.", "values": {"host_band_gap_eV": 8.64, "stable_charges": null, "transition_levels": [{"charges": "+2/0", "above_valence_band_eV": null, "below_conduction_band_eV": null}, {"charges": "0/-1", "above_valence_band_eV": null, "below_conduction_band_eV": null}]}, "structure": {"cell": {"a": 5.483, "b": 4.991, "c": 9.255, "beta": 91.19}, "sites": [["V", "4e", 0.1746, 0.0836, 0.3758], ["O", "4e", 0.3029, 0.1664, 0.9406], ["F", "4e", 0.0478, 0.2066, 0.2102], ["F", "4e", 0.1537, 0.6365, 0.0458], ["F", "4e", 0.4105, 0.6105, 0.8146]], "relaxed_in": "r²SCAN+rVV10", "starting_structure": "a measured one from the Crystallography Open Database"}, "ground_state": {"method": "r²SCAN+rVV10", "program": "our DFT code", "energy_above_hull_meV_per_atom": 0, "magnetic_order": "none"}, "notes_on_the_results": {"notes": ["VASP then ran DD-RSH-CAM on five of the defect's structures and on the perfect cell, with the atoms held. Those are the states that were stable in r²SCAN or might become so, and the hybrid hasn't tested any other charge. The valence-band top is the perfect cell's highest level, moved by r²SCAN's step from its k-point to the true top, and the gap of 8.6 eV is DD-RSH-CAM's by our DFT code. DD-RSH-CAM's share of exact exchange falls from 100% at short range to 38% at long range, which is the inverse of the crystal's electronic permittivity, and is half way between at 0.3 Å. Where a band edge is made of d levels whose shell isn't full, DD-RSH-CAM's gap can be far too wide: by 1 to 3 eV in the monoxides from MnO to NiO (Liu et al., 2020, J. Phys.: Condens. Matter 32, 015502). In our tests it is 0.7 eV too wide in TiO₂, whose shell is empty, and in LiCoO₂, whose cobalt has no moment, it is 6.5 eV where HSE06 gives 4.2.", "At a charge of +1 it was run only without spin, between two states that have spin. So a lower state there may have been missed, and the level that skips it isn't settled.", "As the Fermi level rises through the gap, the defect's charge seems to go from +2 to 0, then −1. (+2/0) isn't settled, and came out 4.37 eV above the valence-band top and 4.27 eV below the conduction-band bottom. It takes more than one electron at once (negative U), and there the charge +1 lies 1.31 eV higher. (0/−1) isn't settled, and came out 5.91 eV above the valence-band top and 2.73 eV below the conduction-band bottom.", "Counting from the valence-band top, the study from r²SCAN+rVV10's energies, in HSE06's gap of 5.4 eV, has (+2/+1) at 1.41 eV; (+1/0) at 2.17 eV; (0/−1) at 3.15 eV. That puts (+2/+1) 3.99 eV, (+1/0) 3.23 eV and (0/−1) 2.25 eV below HSE06's conduction-band bottom.", "At a charge of −1, it has 2 V at 1.80 Å and 1 F at 2.35 Å, where F had 2 V at 1.92 to 1.97 Å and 1 F at 2.31 Å. At a charge of 0, with one unpaired electron and 96% of the atoms' spin on two V and three O, it has 2 V at 1.89 to 1.96 Å and 1 F at 2.37 Å, where F had 2 V at 1.92 to 1.97 Å and 1 F at 2.31 Å. At a charge of +2, with one unpaired electron and 95% of the atoms' spin on two O and one V, it has 1 O at 1.22 Å, where F had 2 V at 1.92 to 1.97 Å and 1 F at 2.31 Å (of which 2 V are now 2.71 to 3.56 Å away and 1 F is now 2.94 Å away), and lies 1.4 Å off the site, and one F atom has moved 0.7 Å towards the defect's site.", "At a charge of +2, DD-RSH-CAM leaves a force of 6.1 eV/Å, net of any in the perfect cell, on an atom, so that state might gain up to some tenths of an eV by relaxing.", "At a charge of −1 at least one starting structure didn't settle, or rearranged the whole cell, and is left out. At a charge of 0 the host's own atoms have taken moments in the hybrid, which the runs without spin lack. That can make it far too stable, so these levels and energies can't be trusted."]}, "run_times": {"this_property": ["Our DFT code, r²SCAN DFPT permittivity and Born charges with their ground state (20 atoms, 36 k-points, further k-points of its own for the field's response): 8 s on 16 vCPUs (AMD EPYC).", "Our DFT code, RPA@r²SCAN dielectric matrix at one q-point with its ground state (20 atoms, 4 k-points, 1,056 empty bands, 150 eV screening cutoff): 25 s on 16 vCPUs (AMD EPYC).", "Our DFT code, DD-RSH-CAM single point (20 atoms, 24 k-points): 60 s on 16 vCPUs (AMD EPYC).", "Our DFT code, DD-RSH-CAM's screened stand-in single point with band energies (20 atoms, 24 k-points, bands at 5 k-points): 2.0 min on 16 vCPUs (AMD EPYC).", "Our DFT code, r²SCAN single point (20 atoms, 36 k-points): 10 s on 4 vCPUs (AMD EPYC).", "Our DFT code, r²SCAN single point (20 atoms, 150 k-points): 8 s on 16 vCPUs (AMD EPYC).", "Our DFT code, r²SCAN single point with band energies, 2 runs (20 atoms, 36 k-points): 7 s (bands at 46 k-points) and 9 s (bands at 93 k-points) on 16 vCPUs (AMD EPYC).", "Our DFT code, r²SCAN single point with band energies (20 atoms, 72 k-points, bands at 4 k-points): 16 s on 4 vCPUs (AMD EPYC).", "Our DFT code, HSE06 single point with band energies (20 atoms, 24 k-points, bands at 5 k-points): 71 s on 16 vCPUs (AMD EPYC).", "Our DFT code, r²SCAN DFPT Γ-point phonons, permittivity and Born charges with their ground state (20 atoms, 36 k-points, further k-points of its own for the field's response): 46 s on 16 vCPUs (AMD EPYC).", "pydefect, finite-size charge corrections, 22 runs: 2 to 3 s each on 4 vCPUs (AMD EPYC), summing to 54 s.", "Its runs, timed or not, include those on the perfect crystal, and the semilocal search for the defect's structures."]}}